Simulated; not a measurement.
{"formula": "Ti2V2C3", "space_group": "C2/m", "property": "relaxed structure and formation energy", "method": {"name": "r²SCAN", "program": "dft", "known_error": "On alloys and other crystals with few anions or none in our tests, it missed measured formation enthalpies by 0.05 eV per atom and volumes by 1.5% on average. Its competing phases and elements may have used any of our builds. Put on one zero, their energies agreed within 0.13 meV per atom in nine of ten, but about one magnetic run in fifty ended in another state."}, "notes": ["A learned potential took the relaxation's first steps, and DFT finished it. No distortion of lower symmetry was looked for, except any that an order of spins or orbitals brings, so the crystal may be unstable against one.", "The hull is built from a list of measured and predicted phases of these elements, in the same method. Most of those were relaxed by a learned potential and then loosely by DFT, which in a few left the potential's cell as it was.", "In our tests the cohesive energies of 22 transition metals missed by 0.4 eV per atom on average, and a compound carries its elements' errors in proportion.", "The states at the Fermi level are averaged over about 0.1 eV.", "A label such as C1 counts that element's sites, in the structure's order.", "The formation energy is relative to ω-Ti (lower in r²SCAN than its usual form), bcc V and graphite.", "Our list of phases has no other structure of this formula, so none was compared."], "structure": {"cell": {"a": 10.065, "b": 3.021, "c": 5.115, "beta": 104.05}, "sites": [["Ti", "4i", 0.3807, 0, 0.1331], ["V", "4i", 0.1425, 0, 0.3521], ["C", "2a", 0, 0, 0], ["C", "4i", 0.2478, 0, 0.7437]], "relaxed_in": "r²SCAN", "before_relaxation": {"source": "a calculated one from the Alexandria database", "space_group": "C2/m", "cell": {"a": 10.088, "b": 3.032, "c": 5.138, "beta": 103.84}, "sites": [["Ti", "4i", 0.3802, 0, 0.1316], ["V", "4i", 0.142, 0, 0.353], ["C", "2a", 0, 0, 0], ["C", "4i", 0.2474, 0, 0.7439]]}}, "values": {"formation_energy_eV_per_atom": -0.817, "energy_above_hull_meV_per_atom": 0, "cohesive_energy_eV_per_atom": 6.75, "band_gap_eV": 0.0, "states_at_fermi_level_per_eV_per_atom": 0.38, "unenhanced_sommerfeld_coefficient_mJ_per_K2_per_mol_of_atoms": 0.89, "density_g_per_cm3": 5.14, "volume_Å3_per_atom": 10.78, "magnetic_order": "none", "dimensions_of_bonding": 3, "is_polar": false, "nearest_neighbours_Å": {"V–C": 2.0, "Ti–C": 2.11}, "neighbours": {"Ti": "5 C (1 at 2.11, 2 at 2.14 and 2 at 2.18 Å), 7 V at 2.87 to 3.09 Å and 5 Ti (2 at 3.02, 1 at 3.04 and 2 at 3.05 Å)", "V": "4 C (2 at 2.00, 1 at 2.01 and 1 at 2.03 Å), 4 V (2 at 2.77 and 2 at 3.02 Å) and 7 Ti at 2.87 to 3.09 Å", "C1": "2 V at 2.01 Å and 4 Ti at 2.14 Å", "C2": "3 V (2 at 2.00 and 1 at 2.03 Å) and 3 Ti (1 at 2.11 and 2 at 2.18 Å)"}, "lowest_mixture_of_other_formulas": [{"formula": "Ti6C5", "space_group": "C2/m", "share_of_atoms": 0.524, "formation_energy_eV_per_atom": -0.984, "structure_is_from": "Alexandria"}, {"formula": "V6C5", "space_group": "P3_112", "share_of_atoms": 0.262, "formation_energy_eV_per_atom": -0.662, "structure_is_from": "the Materials Project"}, {"formula": "V2C", "space_group": "Pnma", "share_of_atoms": 0.214, "formation_energy_eV_per_atom": -0.572, "structure_is_by_analogy": true}], "energy_above_that_mixture_meV_per_atom": -6}, "notes_on_the_results": {"notes": ["Through its 5 C, Ti shares edges with 5 Ti and 3 V, and corners with 2 Ti (Ti–C–Ti 180°) and 7 V. Through its 4 C, V shares edges with 3 Ti and 2 V, and corners with 7 Ti and 3 V (V–C–V 98 to 180°).", "The V₂C in the mixture lies 9 meV per atom below a measured form, which is in space group Pbcn (COD 1533881).", "The relaxed crystal is itself among the listed phases, one from Alexandria.", "No lower state came from starting with parallel or opposed spins."]}, "run_times": {"relaxation_and_ground_state": ["The learned potential PET-OMat, first guess at the structure, which DFT may not use (7 atoms): 9 s on 4 vCPUs (AMD EPYC).", "r²SCAN single point, 7 runs (7 atoms): from 6 s (432 k-points, light settings) to 19 s (432 k-points, spin-polarised, light settings) on 4 vCPUs, summing to 74 s.", "r²SCAN single point, 5 runs: from 8 s (7 atoms, 1,250 k-points) to 13 s (14 atoms, 288 k-points, spin-polarised, light settings) on 16 vCPUs, summing to 57 s.", "r²SCAN relaxation (7 atoms, 540 k-points, 6 steps): 8 s on 16 vCPUs (AMD EPYC).", "r²SCAN single point with band energies (7 atoms, 640 k-points, bands at 873 k-points): 11 s on 16 vCPUs (AMD EPYC).", "Together these used 26 vCPU-minutes."]}}